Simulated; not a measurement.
{"formula": "BaGd2ZnO5", "space_group": "Pnma", "property": "the electronic and static permittivities, Born charges and optical vibrations at Γ", "method": {"name": "the dielectric response, starting from the crystal as relaxed in HSEsol", "program": "our DFT code", "run_in": "HSEsol", "as_run": ["Our DFT code calculated the response to a field and the vibrations at Γ by perturbation theory in HSEsol, for the relaxed crystal, in its magnetic order. The force constants come from a coarser k-mesh than usual, on which soft polar vibrations come out too soft."], "by_quantity": ["birefringence: HSEsol, of the electrons alone, at long wavelengths; in size", "refractive index: HSEsol, of the electrons alone, at long wavelengths"], "in_general": "Perturbation theory gives the electronic permittivity and, except in most magnets, the Born charges. Where it can't take the ground state's functional, another stands in. Harmonic vibrations give the ions' part. Against measurements, r²SCAN's electronic permittivity was typically 5% off (HSE06's 2%), at worst 31% high or 66% low, and the top frequency 3%. Across 120 crystals, r²SCAN's static permittivity was typically 4% off below 20, and 21% above. Our DFT code gives the electrons' response and force constants. A repeat uses VASP. Our own scripts take slopes where runs give only forces or Berry phases, impose symmetry and sum rules, find the modes, and apply Gonze and Lee's formulas."}, "caution": "Some of these results are doubtful; see the notes after them.", "structure": {"cell": {"a": 12.352, "b": 5.709, "c": 7.089}, "sites": [["Ba", "4c", 0.0995, 0.25, 0.0765], ["Gd", "4c", 0.2076, 0.25, 0.6192], ["Gd", "4c", 0.4255, 0.25, 0.8987], ["Zn", "4c", 0.3498, 0.25, 0.3091], ["O", "4c", 0.401, 0.25, 0.5702], ["O", "8d", 0.0655, 0.505, 0.6678], ["O", "8d", 0.2248, 0.0037, 0.3548]], "relaxed_in": "HSEsol", "starting_structure": "a measured one from the Crystallography Open Database"}, "values": {"electronic_permittivity": 4.15, "static_permittivity": 21.0, "refractive_index": 2.037, "birefringence": 0.022, "lowest_optical_vibration_at_Γ_in_cm⁻¹": 52, "highest_vibration_at_Γ_without_the_longitudinal_shift_in_cm⁻¹": 611, "highest_vibration_at_Γ_with_the_longitudinal_shift_in_cm⁻¹": 612}, "notes_on_the_results": {"notes": ["Our DFT code calculated the response to a field and the vibrations at Γ by perturbation theory in HSEsol, for the relaxed crystal, in its magnetic order. The force constants come from a coarser k-mesh than usual, on which soft polar vibrations come out too soft.", "Electronic permittivity ε∞, with the ions held: 4.20 along a, 4.14 along b and 4.11 along c, with a mean of 4.15. Well below the gap and above the vibrations, the mean gives a refractive index of 2.037, and the birefringence is 0.022.", "Born charges in e, as means over directions, with their range over an element's sites: Ba +2.79, Gd +3.79 to +3.86, Zn +2.12, O −2.55 to −2.48.", "Static permittivity, with the ions free and the cell held: 19.5 along a, 23.9 along b and 19.6 along c, with a mean of 21.0. Of the 16.8 that the ions add to the mean, 2.14 comes from the vibration at 81 cm⁻¹ (kinetic energy 52% O, 37% Ba and 10% Gd), 2.07 from that at 300 cm⁻¹ (79% O and 14% Zn) and 1.88 from that at 212 cm⁻¹ (89% O). The lowest vibration that adds 0.1 or more is at 68 cm⁻¹ (76% Ba and 20% Gd), and adds 0.33. The polar vibrations' mean frequency, weighted by what each adds and taken over inverse squares, is 133 cm⁻¹.", "Optical vibrations at Γ, without the longitudinal shift, run from 52 to 611 cm⁻¹, and number 105. The lowest one's kinetic energy is 50% Gd, 24% O and 18% Ba, and the highest one's 99% O. With the field that a long polar wave brings, the highest frequency in any direction is 612 cm⁻¹."]}, "run_times": {"this_calculation": ["Our DFT code, HSEsol DFPT Γ-point phonons with their ground state (36 atoms, 8 k-points, spin-polarised): 2.2 h on 32 vCPUs (AMD EPYC).", "Our DFT code, HSEsol single point (36 atoms, 6 k-points, spin-polarised): 7.0 min on 16 vCPUs (Intel Xeon).", "Our DFT code, HSEsol DFPT permittivity and Born charges with their ground state, 2 runs (36 atoms, spin-polarised): 27 min (6 k-points) and 78 min (24 k-points) on 32 vCPUs.", "Together these used 129 vCPU-hours."]}}